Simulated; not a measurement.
{"formula": "Zn2OS", "space_group": "I-42d", "property": "surface energy and band edges", "of": {"face": "(1 0 1)", "termination": "half a plane of Zn, with S at 0.55 Å beneath it as cut"}, "method": {"name": "r²SCAN on a slab, with HSE06 for the band edges that are marked so", "program": "dft", "known_error": "In our tests on ten faces, ionisation energies were on average 0.4 eV off in HSE06 and 0.8 in r²SCAN, and up to 1.1 and 1.7 too low (MgO), and seven faces' affinities 0.3 and 0.4 eV off on average, and up to 0.9 and 1.2; the surface energy is untested."}, "notes": ["The cut leaves half of one plane on each side, and a face that ends in a whole plane can have very different values.", "The cut breaks 10.9 Zn–S (2.32 Å) and 3.6 Zn–O (2.00 Å) bonds per nm², for the two new faces together.", "The slab is bare and stoichiometric. A learned potential (PET-OMat) chose its cut and starting positions, from which r²SCAN relaxed it, with its middle held. A reconstruction may have been missed.", "The remaining notes are on the crystal's structure and ground state.", "The gap of an oxide of Zn, Cd, In or tetravalent Sn in r²SCAN is often half the real one."], "caution": "Some of these results are doubtful; see the notes after them.", "structure": {"cell": {"a": 4.958, "c": 9.901}, "sites": [["Zn", "8d", 0.1943, 0.25, 0.125], ["O", "4a", 0, 0, 0], ["S", "4b", 0, 0, 0.5]], "relaxed_in": "r²SCAN", "starting_structure": "a calculated one from the Open Quantum Materials Database", "slab": {"atoms": 80, "thickness_A": 22.2, "surface_cell": {"a": 4.96, "b": 11.07, "gamma": 90.0}}}, "values": {"surface_energy_J_per_m2": 0.87, "ionisation_energy_eV": 6.28, "electron_affinity_eV": 4.57, "ionisation_energy_hse06_eV": 6.81, "electron_affinity_hse06_eV": 4.25, "gap_at_face_eV": 1.72, "tensile_surface_stress_averaged_over_directions_N_per_m": 2.0, "outer_atoms_move_out_from_slab_middle_A": {"Zn": -0.54}}, "ground_state": {"method": "r²SCAN", "program": "dft", "energy_above_hull_meV_per_atom": 65, "magnetic_order": "none"}, "notes_on_the_results": {"notes": ["Relaxing moves S atoms by up to 1.3 Å, so the values are of a face that has rearranged, and may no longer end as it was cut."]}, "run_times": {"this_property": ["The learned potential PET-OMat, first guess at the structure, which DFT may not use (8 atoms): 7 s on 4 vCPUs (Intel Xeon).", "The learned potential PET-OMat, screening and relaxations of candidate slabs, 4 runs (at most 128 atoms): from 38 s (1 face) to 4.4 min (13 faces) on 16 vCPUs, summing to 6.6 min.", "r²SCAN relaxation in a fixed cell, 6 runs (cell with vacuum): from 13 s (24 atoms, 16 k-points, 4 steps) to 59 s (80 atoms, 8 k-points, 6 steps) on 16 vCPUs (AMD EPYC), summing to 2.6 min.", "r²SCAN single point, 5 runs: from 5 s (8 atoms, 5×5×5 k-mesh) to 20 s (24 atoms, 16 k-points, cell with vacuum) on 4 vCPUs (AMD EPYC), summing to 63 s.", "r²SCAN single point, 5 runs (cell with vacuum): from 14 s (48 atoms, 6 k-points) to 39 s (80 atoms, 10 k-points) on 16 vCPUs (AMD EPYC), summing to 1.8 min.", "r²SCAN single point, 2 runs: 9 s (8 atoms, 112 k-points) and 11 s (16 atoms, 60 k-points) on 4 vCPUs.", "r²SCAN single point with band energies, 3 runs (cell with vacuum): from 36 s (40 atoms, 16 k-points, bands at 20 k-points) to 1.9 min (80 atoms, 10 k-points, bands at 18 k-points) on 16 vCPUs, summing to 3.1 min.", "r²SCAN single point with band energies (8 atoms, 75 k-points, bands at 1 k-point): 4 s on 4 vCPUs (AMD EPYC).", "HSE06 single point with band energies (8 atoms, 75 k-points, bands at 1 k-point): 17 s on 16 vCPUs (AMD EPYC).", "HSE06 single point, 3 runs (cell with vacuum): from 20 s (24 atoms, 4 k-points) to 90 s (48 atoms, 6 k-points) on 16 vCPUs (AMD EPYC), summing to 2.2 min.", "Together these used 4.6 vCPU-hours.", "These runs were for 3 cuts of its faces together."]}}